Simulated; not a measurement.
{"formula": "CaB3O3(OH)5·4H2O", "space_group": "P2_1/c", "property": "the elastic constants, and the bulk, shear and Young's moduli", "method": {"name": "small strains, starting from the crystal as relaxed in r²SCAN", "program": "VASP 6.6.1", "run_in": "r²SCAN", "as_run": ["VASP strained the relaxed crystal, in r²SCAN."], "in_general": "The cell is strained slightly along each independent direction, its atoms are relaxed, and the elastic constants are read from the stresses, in the ground state's own method and magnetic order. The moduli are Hill's means for a dense polycrystal at 0 K. They say how a perfect crystal gives at first, and nothing of when it yields or breaks. Our DFT code, VASP or ABINIT gives the forces and stresses, and our own scripts fit the constants to them. Outside our DFT code they also relax the atoms, and they correct VASP's stress for its cutoff.", "caveats": ["The moduli of chains, molecules or separate atoms can depend strongly on how dispersion forces are treated. In our tests on seven such crystals, rVV10 multiplied r²SCAN's bulk modulus by 1.0 to 2.1, most in a noble gas and least in those with hydrogen bonds."]}, "notes": ["VASP strained the relaxed crystal, in r²SCAN.", "The moduli of chains, molecules or separate atoms can depend strongly on how dispersion forces are treated. In our tests on seven such crystals, rVV10 multiplied r²SCAN's bulk modulus by 1.0 to 2.1, most in a noble gas and least in those with hydrogen bonds."], "structure": {"cell": {"a": 8.342, "b": 11.373, "c": 10.936, "beta": 112.77}, "sites": [["Ca", "4e", 0.1407, 0.1421, 0.0184], ["H", "4e", 0.0368, 0.7006, 0.7956], ["H", "4e", 0.1991, 0.7225, 0.0246], ["H", "4e", 0.196, 0.0463, 0.4181], ["H", "4e", 0.1685, 0.0991, 0.5907], ["H", "4e", 0.2845, 0.1023, 0.287], ["H", "4e", 0.3323, 0.5964, 0.6466], ["H", "4e", 0.3481, 0.5912, 0.8443], ["H", "4e", 0.3484, 0.1432, 0.593], ["H", "4e", 0.3864, 0.0802, 0.9007], ["H", "4e", 0.3718, 0.7239, 0.8287], ["H", "4e", 0.3405, 0.2347, 0.3056], ["H", "4e", 0.4464, 0.6356, 0.1963], ["H", "4e", 0.502, 0.6533, 0.4832], ["B", "4e", 0.0136, 0.5264, 0.7498], ["B", "4e", 0.1869, 0.609, 0.4429], ["B", "4e", 0.2382, 0.5812, 0.2315], ["O", "4e", 0.0004, 0.6517, 0.7165], ["O", "4e", 0.0354, 0.5349, 0.3772], ["O", "4e", 0.1026, -0.0057, 0.6817], ["O", "4e", 0.1172, 0.7228, 0.4633], ["O", "4e", 0.1931, 0.4968, 0.8397], ["O", "4e", 0.2217, 0.1501, 0.544], ["O", "4e", 0.2912, 0.6258, 0.3579], ["O", "4e", 0.3249, 0.6093, 0.1513], ["O", "4e", 0.2968, 0.55, 0.5656], ["O", "4e", 0.3355, 0.1665, 0.2499], ["O", "4e", 0.3843, 0.1549, 0.9424], ["O", "4e", 0.4238, 0.6485, 0.8235]], "relaxed_in": "r²SCAN", "starting_structure": "one from the Crystallography Open Database (Clark, Acta Crystallographica, 1959, doi:10.1107/S0365110X59000457), to which we added H by geometry"}, "values": {"bulk_modulus_in_GPa": 31, "shear_modulus_in_GPa": 15, "Young's_modulus_in_GPa": 39}, "notes_on_the_results": {"notes": ["Elastic constants in GPa (atoms relaxed under strains of about 1%, x along a and y in the plane of a and b): C₁₁ = 59.7, C₁₂ = 18.8, C₁₃ = 18.0, C₂₂ = 46.9, C₂₃ = 27.5, C₃₃ = 48.1, C₄₄ = 24.2, C₅₅ = 10.5, C₆₆ = 15.0, C₁₅ = 1.7, C₂₅ = 0.4, C₃₅ = −2.1, C₄₆ = −1.3.", "A polycrystal, by Hill's mean: bulk modulus 31.5 GPa, shear modulus 15.0 GPa, Young's modulus 38.7 GPa, Poisson's ratio 0.29."]}, "run_times": {"this_calculation": ["The learned potential PET-OMat, finite-difference Hessian to precondition DFT's relaxation, 9 runs (116 atoms): 57 s to 2.3 min each on 4 vCPUs (AMD EPYC), summing to 15 min.", "VASP, r²SCAN relaxation in a fixed cell for the elastic constants, 9 runs (116 atoms, 24 k-points): from 51 min (3 steps) to 4.6 h (14 steps) on 32 vCPUs, summing to 22 h.", "Together these used 712 vCPU-hours."]}}